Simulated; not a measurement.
{"formula": "Lu4Al2O9", "space_group": "P2_1/c", "property": "band gap", "method": {"name": "HSE06, without phonons or spin–orbit coupling, but for the values that name the coupling", "program": "dft", "known_error": "In our tests on crystals other than halides to which it gave 4 to 6 eV, HSE06 missed 14 measured band gaps by 0.4 eV on average, nearly always too narrow, and 28 edges of absorption by as much, either way."}, "notes": ["HSE06's band edges were sought on its k-mesh, at points where the ground state's bands lie at or near their edges, and where its own levels pointed to a narrower gap. So a place that symmetry doesn't fix is usually taken from those bands, and is only rough.", "Coordinates of k are in the reciprocal axes of the conventional cell."], "values": {"band_gap_eV": 5.77, "gap_type": "indirect, but nearly direct", "valence_top_at": "near k = (0.35, 0.04, −0.66)", "conduction_bottom_at": "Γ", "least_direct_gap_eV": 5.79, "least_direct_gap_at": "Γ", "band_gap_with_spin_orbit_eV": 5.55}, "structure": {"cell": {"a": 7.185, "b": 10.267, "c": 11.034, "beta": 107.99}, "sites": [["Lu", "4e", 0.0216, 0.1012, 0.3037], ["Lu", "4e", 0.1598, 0.6208, 0.5816], ["Lu", "4e", 0.343, 0.1283, 0.9418], ["Lu", "4e", 0.4783, 0.6151, 0.2163], ["Al", "4e", 0.2147, 0.1728, 0.6272], ["Al", "4e", 0.3447, 0.67, 0.8895], ["O", "4e", 0.0706, 0.2333, 0.4812], ["O", "4e", 0.0781, 0.5079, 0.3924], ["O", "4e", 0.2043, 0.748, 0.2531], ["O", "4e", 0.2109, 0.0068, 0.6499], ["O", "4e", 0.2307, 0.2466, 0.2707], ["O", "4e", 0.3096, 0.5059, 0.849], ["O", "4e", 0.364, 0.7327, 0.0404], ["O", "4e", 0.4338, 0.2382, 0.6159], ["O", "4e", 0.437, 0.5071, 0.6102]], "relaxed_in": "r²SCAN", "starting_structure": "a calculated one from the Materials Project"}, "ground_state": {"method": "r²SCAN", "program": "dft", "energy_above_hull_meV_per_atom": 41, "band_gap_eV": 4.59, "magnetic_order": "none"}, "notes_on_the_results": {"notes": ["HSE06 with spin–orbit coupling wasn't run, since it would probably need more memory than a run is given here.", "The gap with spin–orbit coupling is HSE06's, less the 0.22 eV that the coupling takes from the gap in r²SCAN on this structure."]}, "run_times": {"this_property": ["HSE06 single point with band energies (60 atoms, 6 k-points, bands at 8 k-points): 2.4 min on 32 vCPUs (Intel Xeon).", "r²SCAN+SOC single point with band energies (60 atoms, 16 k-points, with a search for the band edges over many further k-points): 1.9 min on 16 vCPUs (AMD EPYC).", "Together these used 1.8 vCPU-hours.", "Of these, the runs added for a study of the band edges with spin–orbit coupling (methods run: r²SCAN+SOC) used 30 vCPU-minutes.", "A calculation may also rest on runs that weren't added for it."]}}